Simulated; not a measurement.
{"material": "amorphous HfAl₂O₅", "defect": "Se in place of O", "method": "These results are calculated by density functional theory, in the hybrid HSE06 unless a key names another functional. The film is modelled by 6 periodic cells, with no surface, which were chosen from 8 for a low energy and a wide gap. First the learned potential PET-MAD-S 1.6 quenched them from the melt at about 70 K/ps, with springs to keep hot anions from pairing. r²SCAN then aged each by keeping whichever of over 100 local disturbances lowered it, and r²SCAN+rVV10 relaxed it to zero stress. Plain r²SCAN then relaxed its atoms once more. Each site is a random O atom of a cell. The film only relaxes about the defect, and isn't melted or annealed with it, so an impurity that was there during growth may be bonded otherwise. Our plane-wave PAW DFT code relaxed each charge at fixed volume and spin, first in r²SCAN (500 eV) from distorted starts and from the neighbouring charges' structures, and then in HSE06 (450 eV) from the best of those, at the k-point (¼, ¼, ¼), with Γ too for the band edges. Spin–orbit coupling and zero-point motion are left out. Charged cells have Kumagai and Oba's correction, and vertical levels that of Gake et al., both in our own code, with the film's dielectric constants from perturbation theory in r²SCAN, at Γ in one to three of its cells.", "known_error": "In our tests, mostly on vacancies, H and main-group guests in oxides and nitrides, a site's thermodynamic level in HSE06 moved by 0.05 eV in VASP at the same structures (root mean square), by 0.2 in a cell four times as large, and by 0.2 with 60% more starts, which moved a mean of six sites by 0.1. Most hardly moved, and a few by 1 eV or more. Those starts moved HSE06's vertical levels by 0.4 eV, and formation energies in both HSE06 and r²SCAN by 0.2, apart from two sites in Si₃N₄. Where we compared them, HSE06's gaps of such cells lay from about 1.5 eV under measured ones (SiO₂ and AlN) to about 1 over (Nb₂O₅), so whether a level near an edge is in a real film's gap isn't settled.", "check_against_measurements": "In HSE06, eleven vertical levels in amorphous oxides were 0.9 eV from measured absorption, photoemission and detrapping energies (root mean square), which misses our bar of 0.6, though an absorption also has the attraction that these leave out. The error in a change was 1.2 eV, against 2.1 for predicting none. HSE06's thermodynamic levels in two silicate glasses failed against redox potentials in melts: under 80% of pairs were in order, and changes were worse than predicting none. A melt compensates each charge and these cells don't, and the errors follow the defect's charge, by about 1 eV for each unit.", "definitions": "A level is the Fermi level at which two relaxed charges are equal in energy, whatever barrier lies between them. A vertical level keeps the atoms of its first charge, and has no attraction between electron and hole. Each method's edges are its own highest filled and lowest empty levels of the same cell with nothing added. They can be tail states, and they and the film's own traps can lie on the miscoordinated atoms that a fast quench leaves. U is the level at which a charge gains an electron less that at which it loses one. It is given only at sites where every carrier is on or beside the defect, so its mean needn't be the difference of the mean levels. A carrier counts as spread if under about half of it lies in a sphere of 15 atoms' volume. So small a cell can't hold a shallow, hydrogen-like state. A state with no unpaired electron is spin-restricted. Each method has its own state of each charge, which is the lowest that it found, except that one with a spread carrier has to be 0.7 eV lower to count, and one with a carrier trapped elsewhere 0.5 eV. Charges that weren't tried can be lower, as the film itself can trap further carriers. A bond is any contact within 0.45 Å of the covalent radii's sum that no third atom bridges at over 80°. Formation energies have the Fermi level at the method's own valence edge, and exchange atoms with trigonal Se and O₂ molecules. They leave out what the glass itself gained, where undoing the defect shows a gain. An atom's spin or share is that in its Voronoi cell.", "charges_tried": ["+2", "+1", "0", "−1"], "site": "5 of 6", "place_angstrom": [1.64, 2.17, 9.41], "bonds_of_the_O_that_was_there_in_r2scan": "Al at 1.78, Al at 1.82, Al at 1.83 Å", "the_host_cells_atoms_by_number_of_bonds_in_r2scan": {"Al": {"4": 15, "5": 12, "6": 1}, "Hf": {"5": 1, "6": 10, "7": 3}, "O": {"2": 6, "3": 56, "4": 8}}, "structure_before_relaxing_made_from_the_r2scan_host": {"lattice_angstrom": [[10.618, 0.159, -0.004], [0.159, 11.308, 0.23], [-0.005, 0.229, 10.898]], "positions_angstrom": {"Al1": [0.99, 9.96, 5.15], "Al2": [2.52, 11.26, 3.13], "Al3": [4.6, 9.72, 4.42], "Al4": [9.24, 10.96, 9.61], "Al5": [4.25, 2.27, 3.97], "Al6": [3.45, 5.4, 7.94], "Al7": [0.37, 10.29, 1.71], "Al8": [7.95, 9.86, 1.03], "Al9": [1.33, 5.86, 6.26], "Al10": [2.02, 4.98, 10.68], "Al11": [8.77, 0.58, 6.3], "Al12": [4.76, 6.37, 10.6], "Al13": [8.96, 1.45, 0.62], "Al14": [5.3, 5.09, 2.77], "Al15": [1.32, 0.73, 10.4], "Al16": [6.18, 1.04, 2.01], "Al17": [0.28, 8.64, 10.12], "Al18": [4.34, 3.21, 1.13], "Al19": [1.11, 1.17, 5.49], "Al20": [1.08, 3.37, 8.15], "Al21": [9.32, 8.65, 3.55], "Al22": [3.36, 9.65, 9.55], "Al23": [10.14, 5.83, 8.77], "Al24": [3.46, 7.29, 4.1], "Al25": [6.49, 0.38, 4.96], "Al26": [2.28, 7.64, 0.85], "Al27": [2.99, 8.5, 6.92], "Al28": [2.62, 1.19, 8.22], "Hf29": [7.99, 7.47, 10.2], "Hf30": [9.93, 8.75, 7.07], "Hf31": [6.82, 5.94, 7.63], "Hf32": [9.13, 1.92, 3.62], "Hf33": [6.51, 9.34, 7.4], "Hf34": [1.32, 2.82, 2.35], "Hf35": [6.52, 7.05, 4.59], "Hf36": [5.72, 0.67, 9.84], "Hf37": [5.57, 2.73, 7.17], "Hf38": [8.48, 2.88, 8.6], "Hf39": [5.12, 9.12, 1.51], "Hf40": [1.18, 5.87, 3.1], "Hf41": [9.1, 4.32, 5.71], "Hf42": [8.8, 5.41, 2.33], "O43": [9.84, 7.03, 2.91], "O44": [-0.4, 8.75, 5.03], "O45": [10.76, 5.18, 5.09], "O46": [4.16, 9.29, 8.01], "O47": [4.97, 4.94, 0.99], "O48": [6.89, 5.74, 3.03], "O49": [3.45, 5.52, 9.72], "O50": [10.42, 11.64, 10.9], "O51": [6.49, 10.65, 1.79], "O52": [8.18, 5.79, 0.59], "O53": [8.33, 10.14, 6.82], "O54": [2.52, 7.51, 2.63], "O55": [5.89, 7.5, 6.52], "O56": [6.76, 1.24, 6.45], "O57": [10.59, 6.75, 7.27], "O58": [5.05, 4.78, 7.62], "O59": [10.23, 1.65, 1.87], "O60": [4.64, 5.96, 4.13], "O61": [2.31, 4.28, 3.22], "O62": [3.49, 8.68, 5.24], "O63": [6.07, 6.77, 9.51], "O64": [2.81, 6.82, 7.22], "O65": [4.97, 3.37, 2.82], "O66": [10.62, 11.42, 5.97], "O67": [7.7, 8.43, 4.06], "O68": [5.77, 10.23, 5.6], "O69": [8.99, 0.97, 8.14], "O70": [7.84, 5.96, 5.76], "O71": [7.95, 7.96, 8.06], "O72": [8.13, 0.37, 4.42], "O73": [9.1, 2.97, 10.39], "O74": [4.14, 7.57, 0.55], "O75": [10.39, 9.83, 8.73], "O76": [0.83, 8.78, 0.91], "O77": [2.26, -0.05, 4.84], "O78": [2.14, 8.4, 9.92], "O79": [8.38, 5.52, 8.87], "O80": [8.55, 3.84, 3.77], "O81": [9.14, 2.3, 5.74], "O82": [1.06, 10.2, 3.36], "O83": [5.16, 8.28, 3.45], "O84": [6.88, 8.38, 0.8], "O85": [0.81, 4.68, 9.48], "O86": [9.29, 9.92, 2.24], "O87": [1.63, 1.9, 6.98], "O88": [1.64, 6.0, 0.91], "O89": [4.33, 1.43, 8.38], "O90": [7.76, 1.75, 1.97], "O91": [5.18, 1.71, 0.68], "O92": [10.57, 4.48, 2.12], "O93": [4.48, 10.43, 10.74], "O94": [1.75, 0.12, 1.15], "O95": [4.0, 10.35, 2.89], "O96": [7.82, 0.41, 10.65], "O97": [10.08, 7.26, 9.83], "O98": [0.55, 2.11, 4.11], "O99": [2.31, 11.07, 9.36], "O100": [10.04, 3.94, 7.63], "O101": [2.12, 4.47, 7.22], "O102": [8.93, 9.39, 10.57], "O103": [7.35, 3.9, 7.08], "O104": [2.63, 3.32, 0.68], "O105": [5.53, 1.03, 3.66], "O106": [4.38, 2.61, 5.63], "O107": [2.01, 6.57, 4.81], "O108": [2.95, 1.66, 2.95], "O109": [6.58, 10.49, 9.0], "O110": [6.56, 2.34, 9.05], "O111": [1.36, 9.09, 6.71], "Se112": [1.64, 2.17, 9.41]}}, "gap_in_hse06_ev": 5.74, "gap_in_r2scan_ev": 4.64, "levels": [{"charges": "+2/+1", "above_valence_edge_in_hse06_ev": 2.61, "below_conduction_edge_in_hse06_ev": 3.13, "above_valence_edge_in_r2scan_ev": 1.65}, {"charges": "+1/0", "above_valence_edge_in_hse06_ev": 2.48, "below_conduction_edge_in_hse06_ev": 3.26, "above_valence_edge_in_r2scan_ev": 1.74}, {"charges": "0/−1", "above_valence_edge_in_hse06_ev": 4.66, "below_conduction_edge_in_hse06_ev": 1.08, "above_valence_edge_in_r2scan_ev": 3.75, "notes_on_hse06": ["Here a carrier lies mainly on the film's atoms beyond the defect's first neighbours at charge −1, in a trap that the film has anyway or that the defect made."]}, {"charges": "+2/0", "above_valence_edge_in_hse06_ev": 2.55, "below_conduction_edge_in_hse06_ev": 3.19, "above_valence_edge_in_r2scan_ev": 1.69}], "vertical_levels": [{"from_charge": "+2", "to_charge": "+1", "above_valence_edge_in_hse06_ev": 5.23, "below_conduction_edge_in_hse06_ev": 0.51}, {"from_charge": "+1", "to_charge": "+2", "above_valence_edge_in_hse06_ev": 0.49, "below_conduction_edge_in_hse06_ev": 5.25}, {"from_charge": "+1", "to_charge": "0", "above_valence_edge_in_hse06_ev": 3.99, "below_conduction_edge_in_hse06_ev": 1.75}, {"from_charge": "0", "to_charge": "+1", "above_valence_edge_in_hse06_ev": 1.08, "below_conduction_edge_in_hse06_ev": 4.66}], "u_by_charge_in_hse06_ev": {"+1": -0.13}, "states_in_hse06": [{"charge": "+2", "unpaired_electrons": 0, "carriers": "on or beside the defect", "lowest_of_the_charges_tried_at_fermi_levels": "below 2.55 eV", "formation_energy_in_r2scan_ev": 1.72, "correction_included_in_hse06_ev": 0.79, "bonds_of_the_added_Se": "O at 1.93, Al at 2.53, Al at 2.73 Å", "new_bonds_between_anions": ["O89–Se112 at 1.93 Å"], "unpaired_electrons_tried_in_either_method": [0, 2], "starts": {"HSE06": 1, "r²SCAN": 11}, "largest_force_ev_per_angstrom": 0.046, "relaxed_positions_of_atoms_that_moved_over_0.15_angstrom": {"Al1": [1.07, 10.07, 5.27], "Al2": [2.73, 11.25, 2.82], "Al3": [4.73, 9.63, 4.38], "Al7": [0.44, 10.4, 1.86], "Al13": [9.12, 1.4, 0.56], "Al15": [1.55, 0.51, 10.23], "Al19": [0.56, 1.37, 5.75], "Al28": [2.5, 0.63, 7.33], "Hf36": [5.91, 0.53, 10.06], "O50": [10.59, 11.76, 10.69], "O51": [6.52, 10.75, 1.55], "O59": [10.33, 1.27, 1.89], "O66": [10.46, 11.3, 6.03], "O77": [2.13, 0.19, 5.67], "O81": [9.36, 2.24, 5.8], "O82": [1.33, 10.42, 3.5], "O87": [1.2, 1.88, 7.33], "O89": [3.92, 1.5, 8.05], "O94": [1.9, -0.06, 0.99], "O95": [4.18, 10.36, 2.89], "O96": [7.99, 0.38, 10.62], "O99": [2.33, 10.99, 9.05], "O110": [6.44, 2.2, 9.02], "Se112": [3.11, 2.39, 9.56]}}, {"charge": "+1", "unpaired_electrons": 1, "carriers": "on or beside the defect", "formation_energy_in_r2scan_ev": 3.37, "correction_included_in_hse06_ev": 0.29, "bonds_of_the_added_Se": "Al at 2.40, Al at 2.55 Å", "atoms_with_most_spin": [{"atom": "Se112", "spin": 0.61}, {"atom": "O104", "spin": 0.21, "from_the_added_atom_angstrom": 2.4, "bonds": "Al at 1.82, Al at 1.83, Hf at 2.18 Å"}], "unpaired_electrons_tried_in_either_method": [1], "starts": {"HSE06": 1, "r²SCAN": 12}, "largest_force_ev_per_angstrom": 0.044, "relaxed_positions_of_atoms_that_moved_over_0.15_angstrom": {"Al1": [1.08, 10.07, 5.3], "Al2": [2.67, 11.25, 2.8], "Al7": [0.38, 10.39, 1.85], "Al15": [1.43, 0.49, 10.22], "Al19": [0.63, 1.34, 5.77], "Al28": [2.7, 0.65, 7.33], "Hf34": [1.36, 2.88, 2.5], "Hf36": [5.56, 0.67, 9.66], "O50": [10.49, 11.69, 10.72], "O59": [10.29, 1.25, 1.89], "O66": [10.49, 11.3, 6.11], "O77": [2.19, 0.15, 5.69], "O81": [9.4, 2.24, 5.78], "O82": [1.28, 10.43, 3.52], "O87": [1.37, 1.92, 7.27], "O89": [4.38, 1.09, 7.92], "O94": [1.84, -0.13, 0.97], "O99": [2.33, 11.03, 9.03], "O104": [2.63, 3.48, 0.83], "Se112": [2.78, 2.41, 9.72]}}, {"charge": "0", "unpaired_electrons": 0, "lowest_of_the_charges_tried_at_fermi_levels": "above 2.55 eV and below 4.66 eV", "formation_energy_in_r2scan_ev": 5.11, "bonds_of_the_added_Se": "Al at 2.42, Al at 2.57, Al at 2.79, Hf at 2.96 Å", "unpaired_electrons_tried_in_either_method": [0], "starts": {"HSE06": 1, "r²SCAN": 10}, "largest_force_ev_per_angstrom": 0.011, "relaxed_positions_of_atoms_that_moved_over_0.15_angstrom": {"Al1": [1.08, 10.07, 5.3], "Al2": [2.69, 11.26, 2.82], "Al3": [4.73, 9.65, 4.36], "Al7": [0.41, 10.43, 1.86], "Al15": [1.56, 0.58, 10.22], "Al16": [6.3, 1.04, 1.88], "Al18": [4.35, 3.21, 0.94], "Al19": [0.61, 1.32, 5.77], "Al28": [2.69, 0.69, 7.34], "Hf34": [1.42, 2.94, 2.58], "Hf36": [5.35, 0.71, 9.55], "O50": [10.61, 11.79, 10.64], "O56": [6.87, 1.33, 6.29], "O59": [10.27, 1.17, 1.9], "O61": [2.25, 4.36, 3.5], "O65": [4.9, 3.38, 2.68], "O66": [10.48, 11.27, 6.13], "O77": [2.17, 0.16, 5.7], "O81": [9.4, 2.23, 5.79], "O82": [1.31, 10.42, 3.53], "O87": [1.32, 1.91, 7.28], "O89": [4.45, 0.98, 7.68], "O94": [1.88, -0.08, 0.99], "O96": [8.0, 0.36, 10.7], "O99": [2.36, 11.02, 9.03], "O104": [2.6, 3.59, 1.0], "O105": [5.64, 1.08, 3.55], "O106": [4.43, 2.72, 5.48], "O110": [6.43, 2.32, 8.96], "Se112": [2.97, 2.46, 9.62]}}, {"charge": "−1", "unpaired_electrons": 1, "carriers": "some trapped elsewhere in the film", "lowest_of_the_charges_tried_at_fermi_levels": "above 4.66 eV", "formation_energy_in_r2scan_ev": 8.86, "correction_included_in_hse06_ev": -0.01, "bonds_of_the_added_Se": "Al at 2.59, Al at 2.72, Al at 2.84, Hf at 2.85, Hf at 2.89 Å", "atoms_with_most_spin": [{"atom": "Al15", "spin": 0.5, "from_the_added_atom_angstrom": 3.2, "bonds": "O at 1.79, O at 1.80, O at 1.82 Å"}, {"atom": "Al20", "spin": 0.12, "from_the_added_atom_angstrom": 2.7, "bonds": "O at 1.77, O at 1.78, O at 1.85, O at 1.86, Se at 2.72 Å"}], "unpaired_electrons_tried_in_either_method": [1], "starts": {"HSE06": 3, "r²SCAN": 17}, "largest_force_ev_per_angstrom": 0.021, "relaxed_positions_of_atoms_that_moved_over_0.15_angstrom": {"Al1": [1.07, 10.08, 5.27], "Al2": [2.65, 11.26, 2.75], "Al15": [1.31, 0.78, 10.16], "Al18": [4.36, 3.16, 0.81], "Al19": [0.65, 1.34, 5.77], "Al28": [2.74, 0.65, 7.32], "Hf36": [5.46, 0.68, 9.58], "O49": [3.34, 5.79, 9.69], "O51": [6.57, 10.55, 1.96], "O56": [6.85, 1.35, 6.37], "O58": [5.07, 4.9, 7.49], "O59": [10.26, 1.34, 1.89], "O61": [2.24, 4.26, 3.37], "O65": [4.85, 3.35, 2.61], "O66": [10.48, 11.31, 6.08], "O77": [2.17, 0.12, 5.69], "O81": [9.4, 2.25, 5.85], "O82": [1.27, 10.44, 3.46], "O87": [1.43, 1.92, 7.25], "O89": [4.5, 0.8, 7.69], "O91": [5.23, 1.57, 0.63], "O94": [1.83, 0.03, 0.91], "O99": [2.34, 11.18, 9.11], "O104": [2.55, 3.41, 0.85], "O106": [4.44, 2.69, 5.51], "Se112": [3.61, 2.88, 9.29]}}]}